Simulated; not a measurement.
{"material": "amorphous Lu₀.₅Zr₀.₅O₁.₅N₀.₁₇ on Ge", "family": "amorphous insulators on silicon, germanium and other cubic channels", "design": {"channel": "Ge", "host": "Zr", "guest": "Lu", "share": 0.5, "nitrogen": 0.1}, "what": "one periodic stack of amorphous Lu₀.₅Zr₀.₅O₁.₅N₀.₁₇ and Ge(001), with two interfaces", "formula": "Lu23Zr23Ge88N9O83", "method": "A stack is periodic, with two abrupt interfaces on Ge(001), and has no native oxide, interlayer, hydrogen or fixed charge. The insulator has just enough extra anions to take the electrons of the faces' cut bonds. The insulator was melted and quenched between the faces by the learned potential PET-MAD, with every mass set to 25 u, under restraints that keep the channel whole, its back bonds free of anions, the anions apart and the film unpolarised. Then r²SCAN relaxed it for up to about eight steps at one k-point, with the channel's inner planes held, and lined up the two sides by the potentials at their atoms. The insulator's edges are medians over 6 cells of the glass alone, which PET-MAD quenched and r²SCAN relaxed. They are from PBE0 with 1/ε∞ of exact exchange, in one snapshot of PET-MAD's zero-point and 300 K vibrations. The channel's edges are HSE06's at r²SCAN's lattice, with the valence edge raised as spin–orbit coupling raises r²SCAN's. The code is our DFT code, but for the channel's lattice and spin–orbit shift and the glass's ε∞, which are VASP's.", "check_against_measurements": {"summary": "This method failed its check, against internal photoemission from one group on 12 channels and photoemission from seven groups on silicon. Between channels, a change in the insulator's conduction edge over the channel's valence edge was 0.68 eV off (root mean square), where 0.5 was allowed and predicting no change gives 0.70. A change of insulator was 0.69 eV off for electrons, against 0.64, and 0.87 for holes, against 0.92. Without silica, both were about twice as far off as predicting no change. Against internal photoemission, the conduction edges of insulators other than silica lay 0.5 eV too low on silicon, on average, and 0.5 eV too high on germanium. Barriers for holes were 0.7 eV too high on average, and Al₂O₃'s and HfO₂'s on silicon 0.9 to 2.3 eV too high. Nine of the alloy channels weren't compared, SiGe among them. The channel's gap, which the barrier for electrons subtracts, is unchecked, as are the density, the permittivity and the bonds.", "properties": {}}, "caveats": ["The potential feels no long-range field, and it sets where the ions near the interface end up, and so the interface's dipole. Melting eight pairs again in r²SCAN moved their mean barriers by up to 0.7 eV, and the standard errors leave that out.", "A stack has a gap if r²SCAN gives it over 0.3 eV at its one k-point. The others are averaged in, and the mean is unsound if they are the majority.", "By our own rule, a cell is partly crystallised if its cations' strongest Bragg peak is over half a perfect crystal's. Glassy ones have 0.15 to 0.4 of it, and some lie between.", "The hybrid's gaps of these glasses can miss those of real films by about 2 eV either way. Silica's is 9.9 eV against a measured 8.9 (Afanas'ev and Stesmans, 2000)."], "this_stack": {"electron_barrier_ev": 2.179, "hole_barrier_ev": 2.024, "r2scan_gap_at_one_k_point_ev": 0.706}, "mean_of_all_stacks": {"electron_barrier_ev": 2.178, "hole_barrier_ev": 2.026, "percent_with_a_gap": 70.0}, "partly_crystallised": false, "strongest_bragg_peak_of_the_cations": 0.439, "mean_atom_of_the_channel_faces": {"bonds_to_insulator_anions": 2.062, "bonds_to_insulator_cations": 0.0, "bonds_along_the_face": 0.0, "share_with_under_four_bonds": 0.0}, "largest_force_left_ev_angstrom": 0.042, "quench_ps": 14.1, "structure_from_learned_potential": {"lattice_angstrom": [[11.361, 0.0, 0.0], [0.0, 11.361, 0.0], [0.0, 0.0, 30.545]], "sites_fractional": [["Ge", 0.0275, 0.0186, 0.4655], ["Ge", 0.2248, 0.2053, 0.4643], ["Ge", 0.0084, 0.5386, 0.4599], ["Ge", 0.2278, 0.7434, 0.4697], ["Ge", 0.5463, 0.9871, 0.4965], ["Ge", 0.7499, 0.2539, 0.4728], ["Ge", 0.5165, 0.5038, 0.4663], ["Ge", 0.711, 0.7301, 0.4639], ["Ge", 0.1208, 0.3694, 0.4234], ["Ge", 0.3893, 0.1023, 0.4236], ["Ge", 0.1373, 0.8853, 0.4172], ["Ge", 0.3635, 0.6163, 0.4235], ["Ge", 0.6379, 0.3782, 0.419], ["Ge", 0.8692, 0.1223, 0.4237], ["Ge", 0.6068, 0.8867, 0.4239], ["Ge", 0.8632, 0.6372, 0.4143], ["Ge", 0.9932, 0.2488, 0.3748], ["Ge", 0.2598, 0.0066, 0.3705], ["Ge", 0.0029, 0.7592, 0.3726], ["Ge", 0.2445, 0.4936, 0.3741], ["Ge", 0.4979, 0.2487, 0.3756], ["Ge", 0.7461, 0.9985, 0.3752], ["Ge", 0.4901, 0.7486, 0.376], ["Ge", 0.7516, 0.5015, 0.37], ["Ge", 0.125, 0.125, 0.3254], ["Ge", 0.375, 0.375, 0.3254], ["Ge", 0.125, 0.625, 0.3254], ["Ge", 0.375, 0.875, 0.3254], ["Ge", 0.625, 0.125, 0.3254], ["Ge", 0.875, 0.375, 0.3254], ["Ge", 0.625, 0.625, 0.3254], ["Ge", 0.875, 0.875, 0.3254], ["Ge", 0.0, 0.0, 0.279], ["Ge", 0.25, 0.25, 0.279], ["Ge", 0.0, 0.5, 0.279], ["Ge", 0.25, 0.75, 0.279], ["Ge", 0.5, 0.0, 0.279], ["Ge", 0.75, 0.25, 0.279], ["Ge", 0.5, 0.5, 0.279], ["Ge", 0.75, 0.75, 0.279], ["Ge", 0.125, 0.375, 0.2325], ["Ge", 0.375, 0.125, 0.2325], ["Ge", 0.125, 0.875, 0.2325], ["Ge", 0.375, 0.625, 0.2325], ["Ge", 0.625, 0.375, 0.2325], ["Ge", 0.875, 0.125, 0.2325], ["Ge", 0.625, 0.875, 0.2325], ["Ge", 0.875, 0.625, 0.2325], ["Ge", 0.0, 0.25, 0.186], ["Ge", 0.25, 0.0, 0.186], ["Ge", 0.0, 0.75, 0.186], ["Ge", 0.25, 0.5, 0.186], ["Ge", 0.5, 0.25, 0.186], ["Ge", 0.75, 0.0, 0.186], ["Ge", 0.5, 0.75, 0.186], ["Ge", 0.75, 0.5, 0.186], ["Ge", 0.125, 0.125, 0.1395], ["Ge", 0.375, 0.375, 0.1395], ["Ge", 0.125, 0.625, 0.1395], ["Ge", 0.375, 0.875, 0.1395], ["Ge", 0.625, 0.125, 0.1395], ["Ge", 0.875, 0.375, 0.1395], ["Ge", 0.625, 0.625, 0.1395], ["Ge", 0.875, 0.875, 0.1395], ["Ge", 0.0007, 0.0007, 0.09], ["Ge", 0.255, 0.2514, 0.0908], ["Ge", 0.0029, 0.4943, 0.0922], ["Ge", 0.2461, 0.7564, 0.0899], ["Ge", 0.4995, 0.0006, 0.0916], ["Ge", 0.7544, 0.2525, 0.0924], ["Ge", 0.4949, 0.5001, 0.0931], ["Ge", 0.7588, 0.7462, 0.0939], ["Ge", 0.1344, 0.3809, 0.0441], ["Ge", 0.3785, 0.1272, 0.0418], ["Ge", 0.1147, 0.8735, 0.0385], ["Ge", 0.376, 0.6286, 0.0461], ["Ge", 0.6206, 0.3733, 0.0483], ["Ge", 0.8884, 0.141, 0.044], ["Ge", 0.643, 0.8815, 0.0509], ["Ge", 0.8748, 0.6147, 0.0461], ["Ge", 0.0323, 0.2474, 0.9933], ["Ge", 0.2306, 0.0256, 0.9951], ["Ge", 0.9932, 0.7218, 0.9923], ["Ge", 0.2349, 0.5281, 0.9969], ["Ge", 0.5368, 0.2299, 0.9973], ["Ge", 0.7475, 0.0245, 0.0036], ["Ge", 0.5335, 0.7386, 0.0097], ["Ge", 0.7225, 0.5147, 0.0017], ["O", 0.5451, 0.9793, 0.8023], ["N", 0.0544, 0.1584, 0.6076], ["O", 0.969, 0.3658, 0.7616], ["O", 0.0281, 0.849, 0.587], ["Zr", 0.6488, 0.3573, 0.897], ["O", 0.7996, 0.6441, 0.7655], ["Lu", 0.9399, 0.7972, 0.6475], ["Zr", 0.1155, 0.706, 0.904], ["N", 0.801, 0.2674, 0.8855], ["Zr", 0.7137, 0.5858, 0.6207], ["Lu", 0.6743, 0.5671, 0.8107], ["O", 0.2394, 0.2202, 0.6889], ["Lu", 0.1723, 0.0595, 0.6572], ["O", 0.0043, 0.1253, 0.6998], ["N", 0.9281, 0.7274, 0.9371], ["O", 0.4866, 0.4437, 0.519], ["N", 0.3946, 0.8026, 0.6211], ["O", 0.432, 0.3829, 0.7221], ["O", 0.2803, 0.6905, 0.8208], ["O", 0.0922, 0.6615, 0.4845], ["O", 0.5232, 0.3078, 0.9466], ["O", 0.1533, 0.0592, 0.8207], ["O", 0.5324, 0.979, 0.8866], ["O", 0.8054, 0.187, 0.6271], ["Lu", 0.9025, 0.529, 0.722], ["O", 0.5815, 0.2301, 0.5874], ["O", 0.4441, 0.1774, 0.7807], ["Lu", 0.1593, 0.5154, 0.8134], ["O", 0.585, 0.522, 0.8815], ["Zr", 0.696, 0.858, 0.5688], ["Lu", 0.1419, 0.7216, 0.7174], ["Zr", 0.905, 0.9879, 0.7356], ["O", 0.59, 0.638, 0.4867], ["Lu", 0.4167, 0.8799, 0.6884], ["O", 0.345, 0.2258, 0.59], ["O", 0.7783, 0.7699, 0.514], ["O", 0.8288, 0.4619, 0.6004], ["O", 0.4664, 0.8322, 0.9729], ["O", 0.5764, 0.2056, 0.6939], ["O", 0.1304, 0.1354, 0.9699], ["O", 0.8193, 0.7348, 0.5974], ["O", 0.3035, 0.941, 0.861], ["Lu", 0.2066, 0.7799, 0.603], ["Zr", 0.9417, 0.3972, 0.8897], ["O", 0.9958, 0.3349, 0.9484], ["O", 0.6369, 0.6422, 0.9793], ["Zr", 0.4708, 0.2644, 0.5377], ["O", 0.6117, 0.9809, 0.6076], ["O", 0.8175, 0.3512, 0.6954], ["O", 0.5983, 0.6922, 0.588], ["O", 0.5813, 0.9537, 0.7118], ["Lu", 0.094, 0.2256, 0.7937], ["O", 0.3186, 0.5955, 0.5835], ["Lu", 0.4136, 0.3618, 0.7938], ["O", 0.2263, 0.3539, 0.7787], ["O", 0.9892, 0.6585, 0.687], ["O", 0.0662, 0.5544, 0.8769], ["O", 0.7486, 0.6188, 0.6826], ["Zr", 0.8296, 0.1239, 0.8492], ["Zr", 0.1686, 0.5036, 0.6123], ["N", 0.4864, 0.6968, 0.7027], ["N", 0.1147, 0.1226, 0.5023], ["O", 0.1246, 0.8718, 0.6678], ["O", 0.5651, 0.4966, 0.6421], ["Zr", 0.4124, 0.6155, 0.6461], ["Zr", 0.5884, 0.0998, 0.7566], ["Lu", 0.7321, 0.6337, 0.9094], ["Lu", 0.4096, 0.9807, 0.5895], ["Lu", 0.232, 0.4023, 0.7088], ["O", 0.7728, 0.7303, 0.8497], ["O", 0.0306, 0.6241, 0.7755], ["O", 0.0652, 0.4073, 0.6642], ["Lu", 0.3574, 0.3372, 0.9063], ["O", 0.5394, 0.7536, 0.8826], ["O", 0.9229, 0.1406, 0.7916], ["O", 0.7985, 0.8846, 0.7779], ["O", 0.297, 0.4599, 0.9522], ["O", 0.2974, 0.995, 0.9442], ["Lu", 0.9585, 0.725, 0.539], ["O", 0.5084, 0.2873, 0.8606], ["O", 0.3158, 0.4497, 0.8536], ["O", 0.2997, 0.2781, 0.5083], ["N", 0.1023, 0.3842, 0.5656], ["O", 0.2881, 0.1798, 0.8842], ["O", 0.9864, 0.9136, 0.5066], ["Lu", 0.4471, 0.6881, 0.5448], ["Lu", 0.6854, 0.7772, 0.7266], ["Lu", 0.4095, 0.6102, 0.8662], ["O", 0.5245, 0.8617, 0.5343], ["O", 0.2964, 0.7205, 0.9089], ["O", 0.0366, 0.7966, 0.8494], ["Zr", 0.4047, 0.6727, 0.762], ["O", 0.6988, 0.1775, 0.8031], ["O", 0.0511, 0.3305, 0.8473], ["Zr", 0.9559, 0.253, 0.6575], ["O", 0.2294, 0.647, 0.6595], ["O", 0.6124, 0.2124, 0.4986], ["O", 0.8028, 0.4975, 0.8645], ["O", 0.6886, 0.0072, 0.5224], ["Zr", 0.8172, 0.2758, 0.7584], ["O", 0.8292, 0.9607, 0.9611], ["O", 0.2587, 0.5746, 0.7448], ["O", 0.7768, 0.96, 0.8681], ["O", 0.755, 0.4638, 0.9479], ["O", 0.3182, 0.4361, 0.6468], ["O", 0.8418, 0.9924, 0.58], ["N", 0.8237, 0.9052, 0.6866], ["Zr", 0.1834, 0.2268, 0.5617], ["O", 0.6423, 0.1228, 0.9801], ["Zr", 0.9252, 0.402, 0.5523], ["O", 0.3731, 0.046, 0.6557], ["Zr", 0.4094, 0.8701, 0.9136], ["O", 0.4444, 0.0773, 0.5267], ["Lu", 0.4361, 0.0975, 0.846], ["O", 0.282, 0.7782, 0.5224], ["O", 0.4828, 0.5418, 0.8], ["O", 0.0969, 0.8948, 0.9211], ["Lu", 0.6107, 0.3974, 0.7005], ["Zr", 0.9166, 0.7516, 0.8002], ["O", 0.1261, 0.6335, 0.9737], ["N", 0.8322, 0.2632, 0.5252], ["O", 0.5831, 0.7441, 0.7896], ["O", 0.2117, 0.9891, 0.5875], ["Lu", 0.7009, 0.0533, 0.6641], ["Lu", 0.4043, 0.2408, 0.6591], ["O", 0.0331, 0.8645, 0.7616], ["Zr", 0.6325, 0.8645, 0.8412], ["Zr", 0.7294, 0.149, 0.5657], ["Lu", 0.1948, 0.872, 0.8067], ["O", 0.9813, 0.0668, 0.8846], ["O", 0.9198, 0.5359, 0.5101], ["O", 0.3016, 0.8317, 0.7463], ["O", 0.6931, 0.4106, 0.7665], ["Zr", 0.1665, 0.0494, 0.8895], ["O", 0.77, 0.1173, 0.7269], ["Zr", 0.9167, 0.9043, 0.9097], ["Zr", 0.0189, 0.0096, 0.5647], ["O", 0.0688, 0.6349, 0.5886]]}, "structure_after_r2scan": {"lattice_angstrom": [[11.361, 0.0, 0.0], [0.0, 11.361, 0.0], [0.0, 0.0, 30.545]], "sites_fractional": [["Ge", 0.0302, 0.009, 0.4646], ["Ge", 0.225, 0.1997, 0.4627], ["Ge", 0.0112, 0.5319, 0.4576], ["Ge", 0.2314, 0.7354, 0.4687], ["Ge", 0.5546, 0.9789, 0.4952], ["Ge", 0.7487, 0.2435, 0.4708], ["Ge", 0.5215, 0.4978, 0.4639], ["Ge", 0.7158, 0.7214, 0.4629], ["Ge", 0.1241, 0.3658, 0.4226], ["Ge", 0.388, 0.0988, 0.422], ["Ge", 0.1412, 0.88, 0.4166], ["Ge", 0.3672, 0.6115, 0.4231], ["Ge", 0.6405, 0.372, 0.4174], ["Ge", 0.8713, 0.1149, 0.4235], ["Ge", 0.6143, 0.8799, 0.4239], ["Ge", 0.8658, 0.6312, 0.4133], ["Ge", 0.9929, 0.2468, 0.3744], ["Ge", 0.2583, 0.0059, 0.3692], ["Ge", 0.0032, 0.7577, 0.372], ["Ge", 0.2449, 0.4932, 0.3731], ["Ge", 0.4955, 0.2461, 0.3742], ["Ge", 0.7467, 0.9969, 0.3741], ["Ge", 0.491, 0.7478, 0.3758], ["Ge", 0.7505, 0.4993, 0.369], ["Ge", 0.125, 0.125, 0.3254], ["Ge", 0.375, 0.375, 0.3254], ["Ge", 0.125, 0.625, 0.3254], ["Ge", 0.375, 0.875, 0.3254], ["Ge", 0.625, 0.125, 0.3254], ["Ge", 0.875, 0.375, 0.3254], ["Ge", 0.625, 0.625, 0.3254], ["Ge", 0.875, 0.875, 0.3254], ["Ge", 0.0, 0.0, 0.279], ["Ge", 0.25, 0.25, 0.279], ["Ge", 0.0, 0.5, 0.279], ["Ge", 0.25, 0.75, 0.279], ["Ge", 0.5, 0.0, 0.279], ["Ge", 0.75, 0.25, 0.279], ["Ge", 0.5, 0.5, 0.279], ["Ge", 0.75, 0.75, 0.279], ["Ge", 0.125, 0.375, 0.2325], ["Ge", 0.375, 0.125, 0.2325], ["Ge", 0.125, 0.875, 0.2325], ["Ge", 0.375, 0.625, 0.2325], ["Ge", 0.625, 0.375, 0.2325], ["Ge", 0.875, 0.125, 0.2325], ["Ge", 0.625, 0.875, 0.2325], ["Ge", 0.875, 0.625, 0.2325], ["Ge", 0.0, 0.25, 0.186], ["Ge", 0.25, 0.0, 0.186], ["Ge", 0.0, 0.75, 0.186], ["Ge", 0.25, 0.5, 0.186], ["Ge", 0.5, 0.25, 0.186], ["Ge", 0.75, 0.0, 0.186], ["Ge", 0.5, 0.75, 0.186], ["Ge", 0.75, 0.5, 0.186], ["Ge", 0.125, 0.125, 0.1395], ["Ge", 0.375, 0.375, 0.1395], ["Ge", 0.125, 0.625, 0.1395], ["Ge", 0.375, 0.875, 0.1395], ["Ge", 0.625, 0.125, 0.1395], ["Ge", 0.875, 0.375, 0.1395], ["Ge", 0.625, 0.625, 0.1395], ["Ge", 0.875, 0.875, 0.1395], ["Ge", 0.0026, 0.9978, 0.0902], ["Ge", 0.257, 0.2493, 0.0911], ["Ge", 0.0033, 0.4931, 0.0925], ["Ge", 0.2472, 0.7541, 0.0901], ["Ge", 0.5002, 0.9994, 0.0919], ["Ge", 0.7561, 0.2508, 0.0929], ["Ge", 0.4957, 0.4978, 0.0935], ["Ge", 0.7587, 0.7456, 0.0944], ["Ge", 0.134, 0.3768, 0.0445], ["Ge", 0.3785, 0.1231, 0.0411], ["Ge", 0.1146, 0.8684, 0.0378], ["Ge", 0.3753, 0.6237, 0.046], ["Ge", 0.6211, 0.3697, 0.0487], ["Ge", 0.8879, 0.1364, 0.0444], ["Ge", 0.6413, 0.8782, 0.0508], ["Ge", 0.8733, 0.6122, 0.0463], ["Ge", 0.0328, 0.2415, 0.9941], ["Ge", 0.2305, 0.0192, 0.995], ["Ge", 0.9937, 0.7147, 0.9926], ["Ge", 0.2359, 0.5207, 0.9966], ["Ge", 0.5388, 0.225, 0.998], ["Ge", 0.7479, 0.0195, 0.0042], ["Ge", 0.5328, 0.7338, 0.0104], ["Ge", 0.7224, 0.5097, 0.0021], ["O", 0.549, 0.9675, 0.8019], ["N", 0.0573, 0.143, 0.6072], ["O", 0.972, 0.3538, 0.7614], ["O", 0.0314, 0.8333, 0.5871], ["Zr", 0.6508, 0.3476, 0.8966], ["O", 0.8014, 0.6321, 0.7649], ["Lu", 0.9405, 0.7819, 0.6478], ["Zr", 0.1126, 0.6959, 0.9045], ["N", 0.8028, 0.2562, 0.8854], ["Zr", 0.7194, 0.5761, 0.6194], ["Lu", 0.675, 0.5535, 0.8097], ["O", 0.2439, 0.2047, 0.688], ["Lu", 0.1757, 0.0443, 0.6567], ["O", 0.0075, 0.1115, 0.699], ["N", 0.9306, 0.7202, 0.9373], ["O", 0.493, 0.4287, 0.5148], ["N", 0.4001, 0.7857, 0.6175], ["O", 0.4362, 0.37, 0.7216], ["O", 0.2833, 0.6798, 0.8196], ["O", 0.0943, 0.6549, 0.4812], ["O", 0.5239, 0.3013, 0.9472], ["O", 0.1546, 0.0467, 0.8202], ["O", 0.5337, 0.9667, 0.8862], ["O", 0.8087, 0.1745, 0.6258], ["Lu", 0.9055, 0.5177, 0.722], ["O", 0.5856, 0.2203, 0.5836], ["O", 0.4481, 0.1661, 0.7807], ["Lu", 0.1625, 0.5062, 0.8126], ["O", 0.5804, 0.5112, 0.8821], ["Zr", 0.7019, 0.8469, 0.5675], ["Lu", 0.1462, 0.7069, 0.7167], ["Zr", 0.908, 0.9762, 0.7359], ["O", 0.5956, 0.6296, 0.485], ["Lu", 0.4199, 0.8647, 0.6866], ["O", 0.3494, 0.2104, 0.5877], ["O", 0.7851, 0.7607, 0.5124], ["O", 0.8338, 0.452, 0.5983], ["O", 0.4656, 0.8244, 0.9726], ["O", 0.5782, 0.1903, 0.6922], ["O", 0.1299, 0.1288, 0.9707], ["O", 0.8269, 0.7228, 0.5953], ["O", 0.3063, 0.9308, 0.8604], ["Lu", 0.2089, 0.764, 0.6032], ["Zr", 0.9406, 0.3876, 0.8899], ["O", 0.995, 0.3281, 0.9491], ["O", 0.6356, 0.6364, 0.9802], ["Zr", 0.4734, 0.252, 0.5342], ["O", 0.6165, 0.9696, 0.6062], ["O", 0.8204, 0.3385, 0.6949], ["O", 0.6083, 0.6815, 0.5851], ["O", 0.5833, 0.9399, 0.7109], ["Lu", 0.0949, 0.2154, 0.7948], ["O", 0.3268, 0.5757, 0.5826], ["Lu", 0.4156, 0.3501, 0.7932], ["O", 0.2282, 0.3418, 0.7784], ["O", 0.9967, 0.6411, 0.6854], ["O", 0.0641, 0.5461, 0.8755], ["O", 0.7573, 0.6185, 0.6802], ["Zr", 0.8307, 0.1128, 0.8488], ["Zr", 0.1743, 0.4869, 0.6103], ["N", 0.4899, 0.6842, 0.702], ["N", 0.1165, 0.1154, 0.4997], ["O", 0.1295, 0.856, 0.6669], ["O", 0.5721, 0.4865, 0.6422], ["Zr", 0.4154, 0.5975, 0.6459], ["Zr", 0.591, 0.0867, 0.7559], ["Lu", 0.7219, 0.6248, 0.9091], ["Lu", 0.4126, 0.9666, 0.5872], ["Lu", 0.2349, 0.3876, 0.708], ["O", 0.7734, 0.7168, 0.8494], ["O", 0.0326, 0.6125, 0.7746], ["O", 0.0716, 0.3909, 0.6631], ["Lu", 0.3592, 0.3266, 0.9062], ["O", 0.5419, 0.7417, 0.8833], ["O", 0.925, 0.1274, 0.7908], ["O", 0.8012, 0.8726, 0.7784], ["O", 0.2968, 0.4531, 0.9515], ["O", 0.2972, 0.9868, 0.944], ["Lu", 0.9637, 0.7133, 0.5377], ["O", 0.5104, 0.2756, 0.8608], ["O", 0.3168, 0.4391, 0.8534], ["O", 0.3012, 0.2684, 0.5072], ["N", 0.1037, 0.3655, 0.5653], ["O", 0.2894, 0.1695, 0.8837], ["O", 0.9943, 0.9022, 0.5059], ["Lu", 0.4496, 0.6808, 0.5459], ["Lu", 0.6878, 0.7654, 0.7257], ["Lu", 0.4084, 0.5999, 0.8666], ["O", 0.5313, 0.8516, 0.532], ["O", 0.2949, 0.711, 0.9085], ["O", 0.0386, 0.7856, 0.8489], ["Zr", 0.4082, 0.6618, 0.7617], ["O", 0.701, 0.1655, 0.8025], ["O", 0.0504, 0.3176, 0.8486], ["Zr", 0.9629, 0.2391, 0.6559], ["O", 0.2339, 0.6309, 0.6586], ["O", 0.6085, 0.1966, 0.4925], ["O", 0.7946, 0.4822, 0.8648], ["O", 0.6955, 0.9982, 0.5214], ["Zr", 0.8204, 0.2641, 0.7577], ["O", 0.8305, 0.9557, 0.9619], ["O", 0.2625, 0.5616, 0.7446], ["O", 0.7788, 0.9485, 0.868], ["O", 0.7535, 0.4582, 0.9484], ["O", 0.3242, 0.4198, 0.6461], ["O", 0.8466, 0.9782, 0.5791], ["N", 0.8264, 0.8929, 0.6867], ["Zr", 0.1869, 0.2092, 0.5602], ["O", 0.643, 0.1178, 0.9804], ["Zr", 0.9284, 0.3901, 0.5503], ["O", 0.3755, 0.0299, 0.6535], ["Zr", 0.4092, 0.8601, 0.9134], ["O", 0.4468, 0.0638, 0.5239], ["Lu", 0.4391, 0.0864, 0.8458], ["O", 0.2834, 0.7654, 0.5218], ["O", 0.4844, 0.5299, 0.7995], ["O", 0.0986, 0.8853, 0.9205], ["Lu", 0.6143, 0.381, 0.6995], ["Zr", 0.9181, 0.7401, 0.8002], ["O", 0.1258, 0.6257, 0.9743], ["N", 0.8302, 0.2539, 0.5234], ["O", 0.5844, 0.7324, 0.7893], ["O", 0.2139, 0.9779, 0.5859], ["Lu", 0.7039, 0.0401, 0.6635], ["Lu", 0.407, 0.225, 0.6571], ["O", 0.0353, 0.8514, 0.761], ["Zr", 0.6348, 0.8518, 0.8406], ["Zr", 0.7344, 0.1382, 0.5653], ["Lu", 0.198, 0.8599, 0.806], ["O", 0.9828, 0.0573, 0.8841], ["O", 0.9256, 0.524, 0.508], ["O", 0.3048, 0.8197, 0.7453], ["O", 0.695, 0.3992, 0.7654], ["Zr", 0.1679, 0.0384, 0.8888], ["O", 0.771, 0.1043, 0.7268], ["Zr", 0.9178, 0.898, 0.9107], ["Zr", 0.0231, 0.9931, 0.5649], ["O", 0.0788, 0.6178, 0.5847]]}, "definitions": "The barrier for holes is the channel's valence edge less the insulator's, and that for electrons is the insulator's conduction edge less the channel's. By our own rule, the glass's valence edge passes over one filled level for every 20 anions, which in oxides usually puts it 0.2 to 0.7 eV under the highest, and with nitrogen can put it further. Its conduction edge passes over up to as many empty levels that are spread over fewer than ten atoms.", "run_times": ["r²SCAN and HSE06 on the channel's crystal in our DFT code (8 atoms): 44 s on 16 vCPUs (Intel Xeon).", "melt, quench and vibrations of the glass with PET-MAD, 6 runs (101 atoms): 2,057 to 2,162 s each on 4 vCPUs (AMD EPYC).", "r²SCAN relaxation of the glass in our DFT code, 6 runs (101 atoms): 250 to 1,208 s each on 16 vCPUs (AMD EPYC, Intel Xeon).", "levels of the glass in our DFT code, once with HSE06 and twice with dielectric-dependent PBE0, 6 runs (101 atoms): 399 to 893 s each on 16 vCPUs (AMD EPYC, Intel Xeon).", "melt and quench of the insulator on the channel with PET-MAD, 10 runs (226 atoms): 784 to 1,295 s each on 16 vCPUs (AMD EPYC, Intel Xeon).", "r²SCAN relaxation of the stack in our DFT code, 10 runs (226 atoms): 299 to 647 s each on 16 vCPUs (AMD EPYC)."]}